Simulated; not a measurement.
{"film": "amorphous In–Ga–Zn oxide (In:Ga:Zn = 2:3:1)", "defect": "one added H", "method": "Plane-wave PAW DFT in VASP 6.6.1, with the potentials In_d, Ga_d_GW, Zn, O and H, at 450 eV, in a periodic amorphous cell of about 72 metal atoms, made self-consistent at the one k-point (¼, ¼, ¼). Each run begins with a rough one in PBEsol, which in a charged cell gives a BRMIX warning, as it starts from neutral atoms. Every run is a single point at a structure that r²SCAN relaxed in our DFT code, in a cell that a learned potential had quenched. A defect's structure is a minimum from a search about one site. It needn't be the lowest there, nor its charge the stable one. The cell has one defect for about 100 O, and a uniform background cancels any charge. Its O are matched to the perfect film's by the least movement, which also names any vacant site, and a distance from the defect is from the nearest of that site and its H. r²SCAN and LAK are meta-GGAs, and HSE06 is a screened hybrid. A shift is a core electron's binding energy, as XPS sees it, less its element's mean in the perfect cell. An initial-state shift has no hole, and is that of the depth of r²SCAN's 1s level, for the metals too. A shift with the hole comes from the cost in total energy of taking an electron from one atom's O 1s, In 3d, Ga 2p or Zn 2p shell and out of the cell, while the valence electrons relax, without spin, and the atoms and the other core electrons are held. That cost less the 1s level's depth is set against its mean over eight O, or two atoms of that metal, drawn at random from the perfect cell, and the difference is added to the initial-state shift. A defect's cell is aligned with the perfect one on the levels of the half of the atoms that lie furthest from the defect. The atoms described are any hydroxyl's O, the nearest metal to any H on metal and, where electrons are trapped, the nearby metal or pair of metals whose spheres gain most s electrons in r²SCAN. Beside an H, those must also match the metals that hold the electrons in our DFT code. If that leaves no O or no metal, the most changed one is added, which is that within 4 Å whose 1s level the defect moves most, up or down. In, Ga and Zn count as bonded to O within 2.65, 2.35 and 2.5 Å, and to H within 2.45, 2.2 and 2.25, and H to O within 1.3.", "film's_making": "The film is modelled by 8 cubic, periodic and stoichiometric cells of 174 atoms, with no surface and no hydrogen of their own. A learned potential cooled each from a melt, at 10 K/ps from 1,900 to 700 K, at no pressure. r²SCAN relaxed the cells to zero pressure, though a cube keeps a shear stress of about 1 GPa, and aged them: it put a vacancy (neutral, and +2) or a proton at each O, or a hydride beside each metal atom, relaxed, undid that and relaxed again, and kept any form that was over 0.04 eV lower with no O–O or metal–metal bond. A wider search can still find lower ones. A sputtered or ALD film isn't made so, and its structure may differ.", "known_errors": "An initial-state shift can have the wrong sign beside a defect: in our first 450 or so defects, r²SCAN's hole added 0.4 to 1.0 eV at a hydroxyl, and took 0.3 to 1.0 eV from a metal with trapped electrons, 0.2 ± 0.1 from a hydride's metal and 0.1 ± 0.2 from an O beside a vacancy. Beside a charged defect that was alone, with no free carriers, the shifts would be roughly 0.2 eV higher for each positive charge and lower for each negative one, which can be 100% of them, and that isn't added. The few drawn atoms leave the zero of the shifts with a hole unsure by about 0.04 eV, or 8% of a shift of 0.5 eV. In five defects' cells, a cutoff of 600 eV or four k-points moved r²SCAN's shifts by at most 0.01 eV, or 2% of their mean size. Between gases, such shifts were within about 5% of those of PySCF with all electrons, though each metal had only two or three gases. No larger cell was tried, and no second code has repeated a film.", "lab_check": "Against hydroxyls' measured O 1s shifts in eight crystalline hydroxides and oxyhydroxides, r²SCAN's were 14% (0.16 eV) off on average, mostly too small, which passes our bar of 25%. LAK's and HSE06's were 12% off. In amorphous InGaZnO₄, ZnGa₂O₄ and ZnAl₂O₄, seven separations of O 1s from a metal's line, less the same in that metal's own oxide, were 92% (0.23 eV) off in r²SCAN, which misses that bar, though the sources themselves scatter by 0.1 to 0.3 eV. The shifts of metal–metal bonds in GaSe and InSe had the right sign and were 33% too small, but are too few for a test. No shift at a vacancy or a hydride was checked.", "series": "XPS shifts: added H atoms in amorphous In–Ga–Zn oxide (In:Ga:Zn = 2:3:1)", "cell": {"name": "cell 8, site 164", "atoms_with_no_defect": "In24 Ga36 Zn12 O102", "side_Å": 12.92, "film's_density_g/cm³": 5.81}, "charge": "−1", "hydrogen_is": "a hydroxyl", "atoms_within_4_Å_of_the_defect_or_described_below,_by_their_numbers_in_this_cell,_xyz_in_Å": "H 174: 0.00 0.00 0.00; O 91: 0.88 0.42 0.00; Ga 40: 0.64 1.42 -1.92; O 138: -1.00 0.58 -2.18; O 113: -2.18 -0.46 1.21; In 13: 2.31 -1.09 -0.75; O 74: 0.72 -2.42 -1.00; Ga 43: -0.97 -1.15 2.43; O 116: -1.93 2.15 0.04; In 7: 1.44 1.07 2.29; O 135: 0.78 -1.66 2.32; O 164: 1.60 -0.03 -2.55; O 163: -0.58 0.80 2.85; Ga 30: -2.54 1.12 -1.45; O 115: 0.40 3.04 -0.98; Ga 54: -2.63 -1.87 0.04; Zn 60: -0.79 -1.24 -2.87; Zn 67: 0.21 -3.45 0.49; O 83: -1.96 -2.38 -1.66; In 6: -2.47 1.61 1.97; O 173: -1.48 -2.96 1.30; O 120: -3.69 -0.25 -0.89; Ga 57: -1.00 3.79 0.17; In 3: 3.93 1.38 1.16", "about_this_form": ["Its H is bonded as at charge +1, and metals nearby trap the two further electrons. Except in Ga-rich films with no In, such forms nearly always lie over their site's form at +1 in HSE06, even with the Fermi level at the conduction edge."], "atoms": [{"line": "O 1s of atom 91", "is": "a hydroxyl's O", "neighbours_(and_how_many_O_each_metal_has)": "Ga at 2.18 Å (5 O), In at 2.21 Å (6 O), In at 2.45 Å (4 O); H at 0.971 Å", "from_the_defect_Å": 0.97, "in_the_perfect_film": "In at 2.01 Å (5 O), In at 2.12 Å (5 O), In at 2.16 Å (6 O)", "moved_from_there_Å": 1.45, "initial-state_shift_in_r²SCAN_eV": 0.46, "of_which_the_change_from_the_perfect_film_eV": 0.38, "shift_with_the_hole_eV": {"r²SCAN": 0.75, "LAK": 0.86, "HSE06": 0.71}}, {"line": "In 3d of atom 7", "is": "a metal with a share of the trapped electrons", "neighbours": "O at 2.12, 2.19, 2.23 and 2.45 Å; nearest metal In at 2.75 Å", "from_the_defect_Å": 2.91, "in_the_perfect_film": "O at 2.01, 2.06, 2.08, 2.16 and 2.58 Å; nearest metal Zn at 2.79 Å", "moved_from_there_Å": 0.28, "s_electrons_gained_in_r²SCAN": 0.13, "initial-state_shift_in_r²SCAN_eV": -0.03, "of_which_the_change_from_the_perfect_film_eV": 0.01, "shift_with_the_hole_eV": {"r²SCAN": -0.66, "LAK": -0.66, "HSE06": -0.74}}, {"line": "In 3d of atom 3", "is": "a metal with a share of the trapped electrons", "neighbours": "O at 2.11, 2.14, 2.16 and 2.24 Å; nearest metal In at 2.75 Å", "from_the_defect_Å": 4.32, "in_the_perfect_film": "O at 2.09, 2.09, 2.12, 2.13 and 2.17 Å; nearest metal Ga at 3.13 Å", "moved_from_there_Å": 0.24, "s_electrons_gained_in_r²SCAN": 0.11, "initial-state_shift_in_r²SCAN_eV": 0.2, "of_which_the_change_from_the_perfect_film_eV": 0.05, "shift_with_the_hole_eV": {"r²SCAN": -0.32, "LAK": -0.34, "HSE06": -0.36}}], "other_atoms_within_4_Å": {"columns": "the atom (and its neighbours), its distance from the defect in Å, its initial-state shift in r²SCAN, and the change in that from the perfect film, in eV", "rows": ["Ga 40 (5 O, was 4 O) 2.47 -0.12 -0.02", "O 138 (Ga2Zn) 2.47 -0.18 -0.14", "O 113 (InGa2) 2.54 -0.27 0.11", "In 13 (6 O) 2.66 -0.17 0.06", "O 74 (InGaZn) 2.72 -0.18 0.01", "Ga 43 (5 O) 2.85 -0.32 0.05", "O 116 (InGa2Zn) 2.89 -0.01 0.03", "O 135 (Ga2, was InGa2) 2.96 -0.61 -0.12", "O 164 (In2Ga) 3.01 -0.91 -0.22", "O 163 (In2GaZn) 3.02 -0.23 -0.06", "Ga 30 (4 O) 3.13 -0.19 0.01", "O 115 (InGa2) 3.21 -0.13 -0.12", "Ga 54 (5 O) 3.22 0.03 0.00", "Zn 60 (4 O) 3.23 -0.45 -0.02", "Zn 67 (4 O) 3.49 -0.30 -0.07", "O 83 (Ga2Zn) 3.50 -0.04 -0.04", "In 6 (6 O) 3.55 0.12 0.14", "O 173 (InGa2Zn) 3.56 -0.29 -0.13", "O 120 (InGa2Zn) 3.80 0.27 -0.07", "Ga 57 (5 O) 3.93 0.09 -0.03"]}, "initial-state_shifts_in_r²SCAN_of_the_cell's_101_O_other_than_a_hydroxyl's": {"mean_change_from_the_perfect_film_of_the_11_within_4_Å_eV": -0.07, "greatest_eV": {"here": 0.89, "at_the_same_sites_in_the_perfect_film": 0.98}, "number_over_+0.8_eV": {"here": 3, "at_the_same_sites_in_the_perfect_film": 3}}, "rough_addition_to_the_shifts_beside_the_defect_if_it_were_alone,_with_no_background_or_free_carriers,_as_a_point_charge_in_the_film's_calculated_static_permittivity_eV": -0.2, "mean_seconds_for_one_hole_on_16_vCPUs,_with_the_last_two_starting_from_r²SCAN's_orbitals": {"the start in PBEsol": 247, "r²SCAN": 394, "LAK": 482, "HSE06": 2727}, "run_times": ["r²SCAN ground state, with core levels and field gradients, in VASP, 2 runs (174 to 175 atoms): 665 to 685 s each on 16 vCPUs (AMD EPYC, Intel Xeon).", "single points with a core hole in r²SCAN, then LAK, then HSE06, in VASP, 3 runs (175 atoms): 3,644 to 4,220 s each on 16 vCPUs (AMD EPYC, Intel Xeon).", "LAK ground state, with core levels and field gradients, in VASP (175 atoms): 777 s on 16 vCPUs (AMD EPYC).", "HSE06 ground state, with core levels and field gradients, in VASP (175 atoms): 3,547 s on 16 vCPUs (AMD EPYC)."]}